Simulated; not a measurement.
{"formula": "Sc2RuGeSi", "space_group": "C2/m", "property": "electric field gradients and quadrupole couplings", "method": {"name": "r²SCAN", "program": "dft", "known_error": "In our tests on 74 crystals, 83 quadrupole couplings of various elements lay typically 10% from the measured ones, and within 25% four times in five, though small ones can be far off."}, "notes": ["The gradients are for atoms at rest. Vzz is the tensor's principal value of largest size. A coupling is the size of eQVzz/h, for the isotope's tabulated quadrupole moment Q (Stone, IAEA, INDC(NDS)-0833, 2021). A site's number counts its element's sites in the structure's order."], "caution": "Some of these results are doubtful; see the notes after them.", "values": {"sites": {"Sc1": {"Vzz_1e21_V_per_m2": -2.21, "asymmetry": 0.12, "Vzz_axis": "at 81° to its shortest bond (to Ge)", "isotope": "45Sc", "quadrupole_coupling_size_MHz": 11.7, "highest_NQR_line_MHz": 2.51}, "Sc2": {"Vzz_1e21_V_per_m2": -2.31, "asymmetry": 0.3, "Vzz_axis": "towards a neighbouring Si", "isotope": "45Sc", "quadrupole_coupling_size_MHz": 12.3, "highest_NQR_line_MHz": 2.61}, "Ru": {"Vzz_1e21_V_per_m2": 3.75, "asymmetry": 0.42, "isotope": "101Ru", "quadrupole_coupling_size_MHz": 41.7, "highest_NQR_line_MHz": 12.1}, "Ge": {"Vzz_1e21_V_per_m2": 8.92, "asymmetry": 0.02, "isotope": "73Ge", "quadrupole_coupling_size_MHz": 42.3, "highest_NQR_line_MHz": 7.05}, "Si": {"Vzz_1e21_V_per_m2": -2.92, "asymmetry": 0.51}}}, "structure": {"cell": {"a": 10.114, "b": 4.068, "c": 9.608, "beta": 117.87}, "sites": [["Sc", "4i", 0.0026, 0, 0.1712], ["Sc", "4i", 0.1826, 0, 0.6138], ["Ru", "4i", 0.2677, 0, 0.1266], ["Ge", "4i", 0.4791, 0, 0.6225], ["Si", "4i", 0.3603, 0, 0.9365]], "relaxed_in": "r²SCAN", "starting_structure": "a calculated one, made by putting other elements into a structure from the Materials Project or the Crystallography Open Database and relaxing it with the learned potential PET-OMat"}, "ground_state": {"method": "r²SCAN", "program": "dft", "energy_above_hull_meV_per_atom": 2, "magnetic_order": "none"}, "notes_on_the_results": {"notes": ["At Ru, Ge and Si, a coarser mesh of k-points may change the gradient by up to a quarter, or by 0.04 × 10²¹ V/m² where it is small."]}, "run_times": {"this_property": ["r²SCAN single point with electric field gradients, 2 runs (10 atoms): 21 s (1,080 k-points) and 32 s (2,240 k-points) on 16 vCPUs (AMD EPYC)."]}}